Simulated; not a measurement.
{"film": "amorphous In–Zn oxide (In:Zn = 1:5)", "defect": "one added Cl", "series": "Added Cl atoms in amorphous In–Zn oxide (In:Zn = 1:5), from site to site", "method": "Plane-wave PAW DFT in our DFT code, at the one k-point (¼, ¼, ¼) and at the film's own fixed lattice. r²SCAN found the structures, with the middle of a smooth cutoff at 330 eV in the searches and then at 540 eV. HSE06, DD-PBE0 and HISS are single points at those structures, at 510 eV. DD-PBE0 has 1/ε∞ = 0.253 of exact exchange, by the film's calculated ε∞, and HISS is a double range-separated hybrid. An even number of electrons was relaxed without spin, and then tested for a lower magnetic state in r²SCAN, but not in the hybrids. \"HSE06, relaxed\" is no single point, but has each structure converged again in HSE06. At each charge DFT relaxed starting structures about the site. Where a first round of those gave a form of the wanted sort, with an even number of electrons, a learned potential proposed more. The lowest form of that sort was taken, which needn't be the lowest in the cell. Where hops were searched, it then settled, step by step, into any lower minimum that it reaches with its charge kept, either over less than 0.2 eV or, if that minimum is no hop away, by a way no higher than its lowest hop. The film wasn't annealed about it. Only the ion Cl⁻ was searched, between the film's atoms or in the place of an O that it pushes out. The first starts lay within about 3.5 Å of the chosen O, and were followed wherever they relaxed to. A formation energy has the Fermi level at the same method's conduction edge, counts Cl from ½Cl₂ at rest, and has Kumagai and Oba's correction for a charge's images. The edges are from a 2×2×2 mesh through Γ. Electrons that spread over more than a quarter of the atoms are the band's, and give no value. Atoms' charges and spins, lengths and harmonic wavenumbers are r²SCAN's, the last with all but the defect's own atoms held. A free energy adds the ideal gases, those atoms' modes and an O₂'s spin states, less the chosen O's three modes for each O of the film that those atoms include or replace, and no other change in the film's vibrations or edges. To see whether the glass itself had relaxed, each of r²SCAN's forms was undone and relaxed, which can miss a gain. A form one hop away wasn't, and may include one. It's the end of a hop that was recorded, and others may end lower. In, Ga and Zn count as bonded to O, F or N within 2.65, 2.35 and 2.5 Å, and to Cl within 0.35 more. Two anions are bonded within 2.1 Å, or 2.3 with Cl. A metal's count of O leaves out an added O₂. Its bond to O is broken or made if it passes that length by 0.15 Å on both sides. Coordinates are in Å from the middle of the defect's anions, or from the O that has most of a lone hole, as are a form's distances to the chosen site and to other forms. The film's change leaves out any atom that is added or taken out, with its bonds.", "film's_making": "The film is modelled by 6 cubic, periodic and stoichiometric cells of 150 atoms, with no surface and no hydrogen of their own. A learned potential cooled each from a melt, at 30 K/ps from 1,900 to 700 K, at no pressure. Most compositions were cooled more slowly, but those like this one then tend to crystallise. 2 more of this film's cells were dropped for beginning to crystallise. r²SCAN relaxed the cells to zero pressure, though a cube keeps a shear stress of about 1 GPa, and aged them: it put a vacancy (neutral, and +2) or a proton at each O, or a hydride beside each metal atom, relaxed, undid that and relaxed again, and kept any form that was over 0.04 eV lower with no O–O or metal–metal bond. A wider search can still find lower ones. A sputtered or ALD film isn't made so, and its structure may differ.", "known_errors": "At 30 sites of ten such defects in three compositions, r²SCAN's search was repeated with up to twice the starts and other random shakes. Of their 55 forms, 51 kept their energy within 0.05 eV. The other four differed by 0.3 to 0.5 eV (20 to 35% of r²SCAN's mean gap), two each way, so a search can miss a lower form. In cells four times as large, relaxed again in r²SCAN at the lower cutoff and with no new search, 55 formation energies moved by 0.13 eV, and 39 levels by 0.12 (root mean squares; both about 9% of that gap). Those of charged added O, of two holes and of two trapped electrons moved by up to 0.5. At the same structures, 16 r²SCAN levels differed in VASP by 0.04 eV, and 47 formation energies by 0.08 (root mean squares; 3 and 6% of that gap).", "lab_check": "No energy or level of this defect in an amorphous film was compared with a measurement, so those and their trends with composition are unchecked. In crystals, the enthalpies of making ZnCl₂, GaCl₃ and InCl₃ from their metals' oxides and Cl₂, with O₂ given off, were compared with measured ones, at 298 K and with r²SCAN's harmonic modes. HSE06's were 0.06 eV off for each Cl (a root mean square; 25% of these small enthalpies), within our bar of 0.2 eV, r²SCAN's 28%, DD-PBE0's 24% and HISS's 9%. HSE06's changes between metals were off by 12% of the measured changes, within our bar of 50%. None has dispersion, which would lower these open crystals, so errors may cancel there. HSE06's gap of amorphous InGaZnO₄ is 21% under measured ones, and DD-PBE0's and HISS's are 8 to 9% over.", "cell": {"atoms": "In12 Zn60 O78", "side_Å": 12.24, "film's_density_g/cm³": 5.92}, "site": "cell 3, site 128, an O that was chosen at random, apart from its cell's others", "cell's_gap_eV": {"r²SCAN": 0.87, "HSE06": 1.99, "DD-PBE0": 2.71, "HISS": 2.87, "HSE06, relaxed": 2.01}, "calculated_static_permittivity_in_the_correction": 12.1, "charges": [{"charge": "−1", "starting_structures": "54", "it_is": "a chloride ion", "its_anions": [{"atom": "Cl", "its_metals_(and_how_many_O_each_has)": "Zn at 2.35 Å (3 O), Zn at 2.52 Å (4 O), Zn at 2.61 Å (3 O)", "Bader_charge_e": -0.69}], "from_the_chosen_site_Å": 6.83, "film's_change": {"furthest_move": "O by 2.36 Å", "move_over_0.5_Å": "5 O and 3 Zn", "bonds_broken": "7 Zn–O", "bonds_made": "9 Zn–O"}, "atoms_within_3.5_Å_xyz": "Cl 0.00 0.00 0.00; Zn 0.51 -2.28 -0.24; Zn -1.42 2.07 -0.24; Zn -0.27 0.33 -2.58; O -0.90 2.05 1.77; O -0.24 -1.57 -2.54; Zn -2.03 -1.93 -1.23; Zn 1.04 2.45 1.64; O 2.37 2.17 0.10; O -1.72 1.56 -2.37; Zn -1.18 0.62 3.07; O 2.55 -0.70 2.25; Zn 3.35 0.45 0.87", "its_own_atoms'_wavenumbers_cm⁻¹": [254, 159, 76], "formation_energy_eV": {"r²SCAN": -0.65, "HSE06": -0.54, "DD-PBE0": -0.88, "HISS": -1.15, "HSE06, relaxed": -0.55}, "of_which_the_images'_correction_in_r²SCAN_eV": 0.07, "to_add_for_a_free_energy_eV": {"against": "1 bar of Cl₂"}}], "note_on_the_runs": "A run of rough relaxations has up to four, with the time of all and the steps of the longest.", "run_times": ["rough r²SCAN relaxations of a search, in our DFT code, 18 runs (150 to 151 atoms): 36 to 1,018 s each on 4 vCPUs (AMD EPYC, Intel Xeon).", "relaxations with a learned potential, and not DFT (151 atoms): 6 s on one shared H100.", "r²SCAN relaxation and single point, in our DFT code, 2 runs (150 to 151 atoms): 183 to 218 s each on 8 vCPUs (AMD EPYC, Intel Xeon).", "single points in HSE06, DD-PBE0, HISS, with the search for lower states, in our DFT code, 2 runs (150 to 151 atoms): 37 to 40 s each on one H100.", "HSE06 relaxation and single point, in our DFT code, 2 runs (150 to 151 atoms): 21 to 25 s each on one H100.", "r²SCAN force constants by finite differences, in our DFT code, 2 runs (150 to 151 atoms): 178 to 308 s each on 8 vCPUs (Intel Xeon).", "the molecule Cl₂ in each method, with its modes, in our DFT code (2 atoms): 140 s on 8 vCPUs (AMD EPYC).", "single points in r²SCAN, HSE06, DD-PBE0, HISS, with the search for lower states, in our DFT code (150 atoms): 119 s on one H100.", "single points in HSE06, with the search for lower states, in our DFT code (150 atoms): 34 s on one H100."]}